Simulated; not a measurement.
{"formula": "La2Mg16Zn", "space_group": "R3m", "property": "orbital make-up of the electronic states", "method": {"name": "r²SCAN, with Löwdin's projections of the states", "program": "our DFT code", "known_error": "In our tests on 61 crystals, our DFT code and VASP agreed within 0.05 eV on a centre and 1 point on a share nine times in ten, but another choice of orbitals often changes a share by 10 to 60% of itself, and typically moves a centre by 0.1 eV, or by 0.3 for an early metal's d and 0.7 for a metal's p."}, "notes": ["Our DFT code projects the states on free atoms' orbitals, made orthogonal by Löwdin's method, and our own script averages over energy, so counts and shares are approximate.", "A shell's centre is the mean energy of the middle 80% of its filled states, over all its element's atoms, and its marks are the means around their 10% and 90% points. Its count includes its share of the bonds, so a formally empty shell has one too.", "In our tests against measurement (in arXiv:1505.05245 and arXiv:2007.11150), r²SCAN put the d states of Zn and Cd 1.6 to 3.2 eV too high.", "Energies are from the Fermi level, and states are counted down to −12 eV, or −17 for La 5d and Zn 3d. A shell may have gaps between its marks, so its centre is a mean and needn't be a level. Weight in a distant band can pull a mark far out, and the centre too.", "Densities of states are of both spins, and are converged to about 5%, except beside narrow peaks and in dips. Those at the Fermi level are averaged over about 0.1 eV, so beside a steep edge they take in its tail.", "The d shell of La is wide enough to take in part of the neighbours' states, so its weight in the filled states and at the Fermi level can be too high.", "The f shell of La is empty in the free atom, so its count is mixed in from other states, and its weight in the filled states and at the Fermi level depends much on the projection."], "caution": "Some of these results are doubtful; see the notes after them.", "structure": {"cell": {"a": 10.252, "c": 15.163}, "sites": [["La", "3a", 0, 0, 0], ["La", "3a", 0, 0, 0.3422], ["Mg", "3a", 0, 0, 0.586], ["Mg", "9b", 0.165, 0.835, 0.1584], ["Mg", "9b", 0.17, 0.83, 0.5051], ["Mg", "9b", 0.1687, 0.8313, 0.8516], ["Mg", "18c", 0.0002, 0.2984, 0.672], ["Zn", "3a", 0, 0, 0.7791]], "relaxed_in": "r²SCAN", "starting_structure": "a calculated one from the Alexandria database"}, "values": {"filled_shells": {"La 5d": {"electrons_per_atom": 3.1, "centre_eV": -1.19, "lower_mark_eV": -3.3, "upper_mark_eV": -0.2}, "La 4f": {"electrons_per_atom": 0.1, "centre_eV": -0.81, "lower_mark_eV": -2.5, "upper_mark_eV": -0.1}, "Zn 3d": {"electrons_per_atom": 10.0, "centre_eV": -7.09, "lower_mark_eV": -7.1, "upper_mark_eV": -7.1}}, "states_at_the_fermi_level_per_eV_per_atom": 0.4, "mean_states_per_eV_per_atom_in_ranges_from_the_fermi_level": {"−1.5 to 0 eV": 0.52, "−0.3 to 0 eV": 0.5, "0 to 0.3 eV": 0.31, "0 to 1.5 eV": 0.54}, "shares_at_the_fermi_level_percent": {"La 5d": 31, "La 4f": 3, "the rest": 67}, "states_at_the_fermi_level_per_eV_per_atom_of_its_element": {"La 5d": 1.18, "La 4f": 0.097, "Zn 3d": 0.003}}, "ground_state": {"method": "r²SCAN", "program": "our DFT code", "energy_above_hull_meV_per_atom": 24, "magnetic_order": "none"}, "notes_on_the_results": {"notes": ["Within 1.5 eV of the Fermi level the density of states, per eV and atom and averaged over about 0.1 eV, is highest (1.40) at the upper end of that range. Within 1.5 eV of the Fermi level it is lowest (0.29) at +0.15 eV.", "The rest of the states lies in shells that aren't named, such as most elements' outer s, or in no orbital, as between the atoms. At the Fermi level it is so large that the named shells are a poor description. Most metals' empty p shells aren't projected on, so their neighbours' counts and shares take in part of that weight."]}, "run_times": {"this_property": ["Our DFT code, r²SCAN single point with density of states (19 atoms, 5×5×5 k-mesh, 9×9×9 k-mesh for the density of states): 62 s on 16 vCPUs (AMD EPYC)."]}}